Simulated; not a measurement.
{"formula": "La3Ru3Zn8", "space_group": "Immm", "property": "orbital make-up of the electronic states", "method": {"name": "r²SCAN, with Löwdin's projections of the states", "program": "our DFT code", "known_error": "In our tests on 61 crystals, our DFT code and VASP agreed within 0.05 eV on a centre and 1 point on a share nine times in ten, but another choice of orbitals often changes a share by 10 to 60% of itself, and typically moves a centre by 0.1 eV, or by 0.3 for an early metal's d and 0.7 for a metal's p."}, "notes": ["Our DFT code projects the states on free atoms' orbitals, made orthogonal by Löwdin's method, and our own script averages over energy, so counts and shares are approximate.", "A shell's centre is the mean energy of the middle 80% of its filled states, over all its element's atoms, and its marks are the means around their 10% and 90% points. Its count includes its share of the bonds, so a formally empty shell has one too.", "In our tests against measurement (in arXiv:1505.05245 and arXiv:2007.11150), r²SCAN put the d states of Zn and Cd 1.6 to 3.2 eV too high.", "Energies are from the Fermi level, and states are counted down to −12 eV, or −17 for La 5d and Zn 3d. A shell may have gaps between its marks, so its centre is a mean and needn't be a level. Weight in a distant band can pull a mark far out, and the centre too.", "Densities of states are of both spins, and are converged to about 5%, except beside narrow peaks and in dips. Those at the Fermi level are averaged over about 0.1 eV, so beside a steep edge they take in its tail.", "The rest of the states lies in shells that aren't named, such as most elements' outer s, or in no orbital, as between the atoms. Most metals' empty p shells aren't projected on, so their neighbours' counts and shares take in part of that weight.", "The d shell of La is wide enough to take in part of the neighbours' states, so its weight in the filled states and at the Fermi level can be too high.", "The f shell of La is empty in the free atom, so its count is mixed in from other states, and its weight in the filled states and at the Fermi level depends much on the projection."], "values": {"filled_shells": {"La 5d": {"electrons_per_atom": 2.6, "centre_eV": -2.28, "lower_mark_eV": -5.7, "upper_mark_eV": -0.4}, "La 4f": {"electrons_per_atom": 0.2, "centre_eV": -1.42, "lower_mark_eV": -4.1, "upper_mark_eV": -0.3}, "Ru 4d": {"electrons_per_atom": 7.7, "centre_eV": -1.73, "lower_mark_eV": -3.8, "upper_mark_eV": -0.5}, "Zn 3d": {"electrons_per_atom": 10.0, "centre_eV": -7.3, "lower_mark_eV": -7.7, "upper_mark_eV": -6.9}}, "states_at_the_fermi_level_per_eV_per_atom": 0.51, "mean_states_per_eV_per_atom_in_ranges_from_the_fermi_level": {"−1.5 to 0 eV": 0.86, "−0.3 to 0 eV": 0.58, "0 to 0.3 eV": 0.52, "0 to 1.5 eV": 0.58}, "shares_at_the_fermi_level_percent": {"La 5d": 29, "Ru 4d": 28, "La 4f": 4, "Zn 3d": 1, "the rest": 38}, "states_at_the_fermi_level_per_eV_per_atom_of_its_element": {"La 5d": 0.7, "La 4f": 0.09, "Ru 4d": 0.66, "Zn 3d": 0.012}}, "structure": {"cell": {"a": 4.33, "b": 9.906, "c": 12.41}, "sites": [["La", "2a", 0, 0, 0], ["La", "4i", 0, 0, 0.3406], ["Ru", "2d", 0.5, 0, 0.5], ["Ru", "4h", 0, 0.2225, 0.5], ["Zn", "8l", 0, 0.2748, 0.1161], ["Zn", "8l", 0, 0.355, 0.3271]], "relaxed_in": "r²SCAN", "starting_structure": "a calculated one from the Alexandria database"}, "ground_state": {"method": "r²SCAN", "program": "our DFT code", "energy_above_hull_meV_per_atom": 72, "magnetic_order": "none"}, "notes_on_the_results": {"notes": ["Within 1.5 eV of the Fermi level the density of states, per eV and atom and averaged over about 0.1 eV, is highest (1.09) at −1.15 eV. It stays above half of that from −2.68 to −0.12 eV, which reaches beyond those 1.5 eV. Within 1.5 eV of the Fermi level it is lowest (0.45) at the upper end of that range."]}, "run_times": {"this_property": ["Our DFT code, r²SCAN single point with density of states (14 atoms, 9×9×9 k-mesh, 17×17×17 k-mesh for the density of states): 1.8 min on 16 vCPUs (AMD EPYC)."]}}